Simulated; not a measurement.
{"formula": "YbMn2Ge2", "space_group": "I4/mmm", "property": "magnetic ground state among collinear orders", "method": {"name": "r²SCAN", "program": "dft", "known_error": "On metals of V to Ni other than oxides and halides in our tests, it told rightly whether a magnet has a net moment or is an antiferromagnet in 82 of 96, made strong magnets' net moments 14% too large on average, and gave moments to 13 of 22 that have no magnetic order."}, "notes": ["The moments are spins alone, and a site's is that within a sphere whose radius is about 0.4 of its atom's shortest bond.", "The values with spin–orbit coupling rest on a further run, with no atom moved and the spins started along c. All the others leave it out.", "r²SCAN binds trivalent Yb too weakly, by about 0.6 eV for each Yb atom beyond its usual error, and divalent YbCl₂ by 0.4, in our tests against measurement. It also puts Yb's filled 4f levels too high, which narrows the gap of a compound of divalent Yb or closes it.", "r²SCAN can give a metal moments that are too large, or that the real one lacks, and can choose the wrong order.", "r²SCAN's large moments on Mn made several metals' volumes over 5% too large in our tests."], "caution": "Some of these results are doubtful; see the notes after them.", "structure": {"cell": {"a": 4.108, "c": 10.792}, "sites": [["Yb", "2a", 0, 0, 0], ["Mn", "4d", 0, 0.5, 0.25], ["Ge", "4e", 0, 0, 0.3841]], "relaxed_in": "r²SCAN", "starting_structure": "a calculated one from the Materials Project"}, "values": {"magnetic_order": "antiferromagnetic", "kind_of_order_is_decided_in_this_method": true, "net_moment_μB_per_formula_unit": 0.0, "site_moments_μB": {"Mn": [3.57, -3.57]}, "with_spin_orbit": {"sizes_of_spin_moments_μB": {"Mn": 3.56}}, "without_it_on_the_same_k_points": {"sizes_of_spin_moments_μB": {"Mn": 3.57}}, "list_of_orders": [{"order": "the ground state's order (spins opposed in all of the Mn–Mn pairs at 2.92 Å and all at 5.46 Å)", "energy_meV_per_magnetic_atom": -139}, {"order": "spins opposed in all of the Mn–Mn pairs at 2.92 Å and none at 5.46 Å", "energy_meV_per_magnetic_atom": -66}, {"order": "spins opposed in half of the Mn–Mn pairs at 2.92 Å and half at 5.46 Å", "energy_meV_per_magnetic_atom": -33}, {"order": "parallel spins", "energy_meV_per_magnetic_atom": 0}]}, "measured": ["The measured magnetic order of its Mn atoms is antiferromagnetic, in a canted pattern, at 10 K, by neutron diffraction, on a powder (Hofmann et al., Journal of Alloys and Compounds, 2000).", "The measured ordered moment of its Mn atoms is 3.03 μB, at 10 K, by neutron diffraction, on a powder (Hofmann et al., Journal of Alloys and Compounds, 2000).", "A real order can be non-collinear, or repeat over a longer distance than any of the few arrangements that are calculated.", "An ordered moment that is measured by neutrons includes the orbital part, and in an antiferromagnet is lowered by zero-point fluctuations of the spins, while a calculated one is the spin within a sphere."], "ground_state": {"method": "r²SCAN", "program": "dft", "energy_above_hull_meV_per_atom": 0}, "notes_on_the_results": {"notes": ["By their coarse meshes of k-points, the list's energies can be several meV off.", "Spins are opposed in all of the Mn–Mn pairs at 2.90 Å and in none at 4.11 Å. The spins form alternating (101) layers, 1.9 Å apart.", "This is the lowest state found from eight collinear starts. The list's distances and energies, per Mn, are from rougher runs with fewer k-points, on the structure relaxed from parallel spins. With the two compared states relaxed and with the full k-points, this state lies 150 meV per Mn below parallel spins. The list leaves out further states, from −26 up.", "Spin–orbit coupling takes the ground state's density of states at the Fermi level from 0.48 to 1.15 per eV per atom. So large a change may come from a sharp peak, and is then unreliable."]}}